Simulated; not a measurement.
{"formula": "Gd2TiO5", "space_group": "P2_1/c", "property": "infrared spectrum", "method": {"name": "r²SCAN, from the harmonic vibrations at Γ and the Born charges, with those charges from Berry phases, and with the electronic permittivity in HSE06", "program": "dft", "known_error": "In our tests of r²SCAN on 200 measured infrared and Raman lines of 41 crystals, half of the frequencies were within 1.6% and nine in ten within 7%, soft ones worst, but no intensity was compared with a measurement; none of those tests was on a magnet."}, "notes": ["In our tests HSE06's electronic permittivity was 5% below the measured one in MnO, and 7 to 25% below PBEsol+U's in four oxides.", "By symmetry, the optical modes are 24Ag + 24Bg, seen in Raman spectra alone; and 23Au + 22Bu, seen in infrared spectra alone.", "Only a few kinds of bond are examined in naming a mode's motion, so it may also stretch others.", "The lines are at their harmonic, transverse frequencies. Stability away from Γ wasn't calculated. Intensities are areas, averaged over directions and for a mole of the formula as it's written. A relative one has the largest as 100, and is null where symmetry forbids the line. Brackets give the direction of the field that is absorbed. Only the main shares of the kinetic energy are given.", "The remaining notes are on the crystal's structure and ground state.", "In a wide-gap oxide of Ti, V, Nb, Ta, Mo or W, the gap in r²SCAN is typically 0 to 15% below the measured edge of absorption, by our tests.", "r²SCAN can choose the wrong magnetic order, or give one to a crystal that really has none."], "caution": "Some of these results are doubtful; see the notes after them.", "structure": {"cell": {"a": 9.495, "b": 7.067, "c": 6.916, "beta": 97.53}, "sites": [["Gd", "4e", 0.0316, 0.1194, 0.228], ["Gd", "4e", 0.3489, 0.1442, 0.9716], ["Ti", "4e", 0.2992, 0.6027, 0.9733], ["O", "4e", 0.1035, 0.1198, 0.9134], ["O", "4e", 0.107, 0.6439, 0.9638], ["O", "4e", 0.2803, 0.0711, 0.2722], ["O", "4e", 0.3604, 0.0697, 0.653], ["O", "4e", 0.4042, 0.6815, 0.4821]], "relaxed_in": "r²SCAN", "starting_structure": "a calculated one from the Alexandria database"}, "values": {"infrared_active_lines": 45, "strongest_line_cm-1": 666, "its_intensity_km_per_mol": 1196, "total_intensity_km_per_mol": 7554, "highest_polar_longitudinal_frequency_cm-1": 856, "lines": [{"frequency_cm-1": 59, "symmetry": "Ag", "relative_intensity": null, "raman_active": true, "kinetic_energy": "Gd 72%"}, {"frequency_cm-1": 70, "symmetry": "Bg", "relative_intensity": null, "raman_active": true, "kinetic_energy": "Gd 74%, O 16%"}, {"frequency_cm-1": 79, "symmetry": "Au (∥ b)", "relative_intensity": 0, "raman_active": false, "kinetic_energy": "Gd 88%"}, {"frequency_cm-1": 83, "symmetry": "Bu (⊥ b)", "relative_intensity": 2, "raman_active": false, "kinetic_energy": "Gd 88%"}, {"frequency_cm-1": 86, "symmetry": "Ag", "relative_intensity": null, "raman_active": true, "kinetic_energy": "Gd 96%"}, {"frequency_cm-1": 89, "symmetry": "Au (∥ b)", "relative_intensity": 0, "raman_active": false, "kinetic_energy": "Gd 88%"}, {"frequency_cm-1": 92, "symmetry": "Bg", "relative_intensity": null, "raman_active": true, "kinetic_energy": "Gd 78%, O 15%"}, {"frequency_cm-1": 98, "symmetry": "Ag", "relative_intensity": null, "raman_active": true, "kinetic_energy": "Gd 90%"}, {"frequency_cm-1": 104, "symmetry": "Bu (⊥ b)", "relative_intensity": 0, "raman_active": false, "kinetic_energy": "Gd 79%"}, {"frequency_cm-1": 108, "symmetry": "Bg", "relative_intensity": null, "raman_active": true, "kinetic_energy": "O 43%, Gd 37%, Ti 20%"}, {"frequency_cm-1": 113, "symmetry": "Au (∥ b)", "relative_intensity": 0, "raman_active": false, "kinetic_energy": "Gd 88%"}, {"frequency_cm-1": 118, "symmetry": "Ag", "relative_intensity": null, "raman_active": true, "kinetic_energy": "Gd 95%"}, {"frequency_cm-1": 125, "symmetry": "Au (∥ b)", "relative_intensity": 0, "raman_active": false, "kinetic_energy": "Gd 87%"}, {"frequency_cm-1": 132, "symmetry": "Ag", "relative_intensity": null, "raman_active": true, "kinetic_energy": "Gd 74%, O 22%"}, {"frequency_cm-1": 136, "symmetry": "Bg", "relative_intensity": null, "raman_active": true, "kinetic_energy": "Gd 85%"}, {"frequency_cm-1": 140, "symmetry": "Au (∥ b)", "relative_intensity": 0, "raman_active": false, "kinetic_energy": "Gd 50%, Ti 29%, O 21%"}, {"frequency_cm-1": 141, "symmetry": "Bg", "relative_intensity": null, "raman_active": true, "kinetic_energy": "Gd 64%, Ti 19%, O 17%"}, {"frequency_cm-1": 143, "symmetry": "Ag", "relative_intensity": null, "raman_active": true, "kinetic_energy": "Gd 64%, O 27%"}, {"frequency_cm-1": 145, "symmetry": "Bu (⊥ b)", "relative_intensity": 8, "raman_active": false, "kinetic_energy": "O 57%, Ti 22%, Gd 21%"}, {"frequency_cm-1": 156, "symmetry": "Bu (⊥ b)", "relative_intensity": 0, "raman_active": false, "kinetic_energy": "Gd 90%"}, {"frequency_cm-1": 159, "symmetry": "Au (∥ b)", "relative_intensity": 0, "raman_active": false, "kinetic_energy": "O 71%, Ti 17%"}, {"frequency_cm-1": 160, "symmetry": "Ag", "relative_intensity": null, "raman_active": true, "kinetic_energy": "O 50%, Ti 38%"}, {"frequency_cm-1": 166, "symmetry": "Bg", "relative_intensity": null, "raman_active": true, "kinetic_energy": "Gd 68%, O 28%"}, {"frequency_cm-1": 172, "symmetry": "Au (∥ b)", "relative_intensity": 0, "raman_active": false, "kinetic_energy": "O 51%, Gd 35%"}, {"frequency_cm-1": 174, "symmetry": "Ag", "relative_intensity": null, "raman_active": true, "kinetic_energy": "Gd 52%, O 35%"}, {"frequency_cm-1": 176, "symmetry": "Bg", "relative_intensity": null, "raman_active": true, "kinetic_energy": "O 43%, Gd 40%, Ti 17%"}, {"frequency_cm-1": 179, "symmetry": "Bu (⊥ b)", "relative_intensity": 8, "raman_active": false, "kinetic_energy": "Gd 44%, O 42%"}, {"frequency_cm-1": 188, "symmetry": "Bu (⊥ b)", "relative_intensity": 10, "raman_active": false, "kinetic_energy": "Gd 65%, O 27%"}, {"frequency_cm-1": 194, "symmetry": "Au (∥ b)", "relative_intensity": 0, "raman_active": false, "kinetic_energy": "O 56%, Ti 27%, Gd 17%"}, {"frequency_cm-1": 201, "symmetry": "Bg", "relative_intensity": null, "raman_active": true, "kinetic_energy": "Gd 52%, O 39%"}, {"frequency_cm-1": 207, "symmetry": "Ag", "relative_intensity": null, "raman_active": true, "kinetic_energy": "O 91%"}, {"frequency_cm-1": 210, "symmetry": "Bu (⊥ b)", "relative_intensity": 20, "raman_active": false, "kinetic_energy": "O 76%, Gd 21%"}, {"frequency_cm-1": 216, "symmetry": "Bu (⊥ b)", "relative_intensity": 8, "raman_active": false, "kinetic_energy": "O 73%, Ti 17%"}, {"frequency_cm-1": 223, "symmetry": "Au (∥ b)", "relative_intensity": 41, "raman_active": false, "kinetic_energy": "O 61%, Gd 25%", "motion": "stretches Gd–O"}, {"frequency_cm-1": 224, "symmetry": "Bg", "relative_intensity": null, "raman_active": true, "kinetic_energy": "Gd 50%, O 43%"}, {"frequency_cm-1": 234, "symmetry": "Ag", "relative_intensity": null, "raman_active": true, "kinetic_energy": "O 61%, Ti 29%", "motion": "shifts TiO₄ groups"}, {"frequency_cm-1": 242, "symmetry": "Bg", "relative_intensity": null, "raman_active": true, "kinetic_energy": "O 59%, Ti 25%, Gd 16%"}, {"frequency_cm-1": 252, "symmetry": "Au (∥ b)", "relative_intensity": 10, "raman_active": false, "kinetic_energy": "O 79%", "motion": "stretches Gd–O"}, {"frequency_cm-1": 253, "symmetry": "Ag", "relative_intensity": null, "raman_active": true, "kinetic_energy": "O 57%, Ti 37%"}, {"frequency_cm-1": 261, "symmetry": "Bu (⊥ b)", "relative_intensity": 3, "raman_active": false, "kinetic_energy": "O 63%, Ti 28%"}, {"frequency_cm-1": 262, "symmetry": "Bg", "relative_intensity": null, "raman_active": true, "kinetic_energy": "O 67%, Ti 21%"}, {"frequency_cm-1": 277, "symmetry": "Bu (⊥ b)", "relative_intensity": 18, "raman_active": false, "kinetic_energy": "O 66%, Ti 25%"}, {"frequency_cm-1": 279, "symmetry": "Bg", "relative_intensity": null, "raman_active": true, "kinetic_energy": "O 79%", "motion": "turns TiO₄ groups"}, {"frequency_cm-1": 279, "symmetry": "Ag", "relative_intensity": null, "raman_active": true, "kinetic_energy": "O 70%, Ti 22%", "motion": "stretches Gd–O"}, {"frequency_cm-1": 279, "symmetry": "Bu (⊥ b)", "relative_intensity": 18, "raman_active": false, "kinetic_energy": "O 91%", "motion": "turns TiO₄ groups"}, {"frequency_cm-1": 281, "symmetry": "Au (∥ b)", "relative_intensity": 1, "raman_active": false, "kinetic_energy": "O 79%", "motion": "turns TiO₄ groups"}, {"frequency_cm-1": 290, "symmetry": "Au (∥ b)", "relative_intensity": 2, "raman_active": false, "kinetic_energy": "O 94%", "motion": "bends TiO₄ groups"}, {"frequency_cm-1": 295, "symmetry": "Ag", "relative_intensity": null, "raman_active": true, "kinetic_energy": "O 91%", "motion": "turns TiO₄ groups"}, {"frequency_cm-1": 300, "symmetry": "Bu (⊥ b)", "relative_intensity": 27, "raman_active": false, "kinetic_energy": "O 88%", "motion": "bends TiO₄ groups"}, {"frequency_cm-1": 316, "symmetry": "Bg", "relative_intensity": null, "raman_active": true, "kinetic_energy": "O 91%", "motion": "stretches Gd–O"}, {"frequency_cm-1": 325, "symmetry": "Ag", "relative_intensity": null, "raman_active": true, "kinetic_energy": "O 96%", "motion": "stretches Gd–O"}, {"frequency_cm-1": 333, "symmetry": "Bg", "relative_intensity": null, "raman_active": true, "kinetic_energy": "O 96%", "motion": "stretches Gd–O"}, {"frequency_cm-1": 333, "symmetry": "Au (∥ b)", "relative_intensity": 26, "raman_active": false, "kinetic_energy": "O 91%", "motion": "stretches Gd–O"}, {"frequency_cm-1": 336, "symmetry": "Ag", "relative_intensity": null, "raman_active": true, "kinetic_energy": "O 93%", "motion": "stretches Gd–O"}, {"frequency_cm-1": 340, "symmetry": "Au (∥ b)", "relative_intensity": 9, "raman_active": false, "kinetic_energy": "O 85%", "motion": "stretches Gd–O"}, {"frequency_cm-1": 341, "symmetry": "Bu (⊥ b)", "relative_intensity": 1, "raman_active": false, "kinetic_energy": "O 93%", "motion": "stretches Gd–O"}, {"frequency_cm-1": 362, "symmetry": "Bu (⊥ b)", "relative_intensity": 50, "raman_active": false, "kinetic_energy": "O 82%, Ti 16%", "motion": "stretches Gd–O"}, {"frequency_cm-1": 365, "symmetry": "Ag", "relative_intensity": null, "raman_active": true, "kinetic_energy": "O 96%", "motion": "bends TiO₄ groups"}, {"frequency_cm-1": 368, "symmetry": "Bg", "relative_intensity": null, "raman_active": true, "kinetic_energy": "O 95%", "motion": "bends TiO₄ groups"}, {"frequency_cm-1": 370, "symmetry": "Bg", "relative_intensity": null, "raman_active": true, "kinetic_energy": "O 94%", "motion": "bends TiO₄ groups"}, {"frequency_cm-1": 371, "symmetry": "Au (∥ b)", "relative_intensity": 3, "raman_active": false, "kinetic_energy": "O 91%", "motion": "bends TiO₄ groups"}, {"frequency_cm-1": 384, "symmetry": "Bu (⊥ b)", "relative_intensity": 2, "raman_active": false, "kinetic_energy": "O 95%", "motion": "stretches Gd–O"}, {"frequency_cm-1": 385, "symmetry": "Au (∥ b)", "relative_intensity": 9, "raman_active": false, "kinetic_energy": "O 82%, Ti 16%", "motion": "bends TiO₄ groups"}, {"frequency_cm-1": 386, "symmetry": "Ag", "relative_intensity": null, "raman_active": true, "kinetic_energy": "O 98%", "motion": "stretches Gd–O"}, {"frequency_cm-1": 398, "symmetry": "Au (∥ b)", "relative_intensity": 4, "raman_active": false, "kinetic_energy": "O 91%", "motion": "bends TiO₄ groups"}, {"frequency_cm-1": 400, "symmetry": "Bg", "relative_intensity": null, "raman_active": true, "kinetic_energy": "O 92%", "motion": "stretches Gd–O"}, {"frequency_cm-1": 415, "symmetry": "Bg", "relative_intensity": null, "raman_active": true, "kinetic_energy": "O 85%", "motion": "bends TiO₄ groups"}, {"frequency_cm-1": 418, "symmetry": "Ag", "relative_intensity": null, "raman_active": true, "kinetic_energy": "O 90%", "motion": "bends TiO₄ groups"}, {"frequency_cm-1": 439, "symmetry": "Bu (⊥ b)", "relative_intensity": 9, "raman_active": false, "kinetic_energy": "O 94%", "motion": "bends TiO₄ groups"}, {"frequency_cm-1": 446, "symmetry": "Ag", "relative_intensity": null, "raman_active": true, "kinetic_energy": "O 87%", "motion": "bends TiO₄ groups"}, {"frequency_cm-1": 463, "symmetry": "Bg", "relative_intensity": null, "raman_active": true, "kinetic_energy": "O 77%, Ti 22%", "motion": "bends TiO₄ groups"}, {"frequency_cm-1": 467, "symmetry": "Ag", "relative_intensity": null, "raman_active": true, "kinetic_energy": "O 96%", "motion": "stretches Gd–O"}, {"frequency_cm-1": 473, "symmetry": "Bu (⊥ b)", "relative_intensity": 11, "raman_active": false, "kinetic_energy": "O 87%", "motion": "stretches Gd–O"}, {"frequency_cm-1": 481, "symmetry": "Au (∥ b)", "relative_intensity": 5, "raman_active": false, "kinetic_energy": "O 89%", "motion": "bends TiO₄ groups"}, {"frequency_cm-1": 482, "symmetry": "Bu (⊥ b)", "relative_intensity": 2, "raman_active": false, "kinetic_energy": "O 96%", "motion": "stretches Gd–O"}, {"frequency_cm-1": 513, "symmetry": "Au (∥ b)", "relative_intensity": 3, "raman_active": false, "kinetic_energy": "O 98%", "motion": "stretches Gd–O"}, {"frequency_cm-1": 537, "symmetry": "Bg", "relative_intensity": null, "raman_active": true, "kinetic_energy": "O 97%", "motion": "stretches Gd–O"}, {"frequency_cm-1": 652, "symmetry": "Au (∥ b)", "relative_intensity": 8, "raman_active": false, "kinetic_energy": "O 75%, Ti 25%", "motion": "stretches Ti–O antisymmetrically"}, {"frequency_cm-1": 654, "symmetry": "Ag", "relative_intensity": null, "raman_active": true, "kinetic_energy": "O 76%, Ti 24%", "motion": "stretches Ti–O antisymmetrically"}, {"frequency_cm-1": 662, "symmetry": "Bu (⊥ b)", "relative_intensity": 76, "raman_active": false, "kinetic_energy": "O 76%, Ti 24%", "motion": "stretches Ti–O antisymmetrically"}, {"frequency_cm-1": 666, "symmetry": "Bu (⊥ b)", "relative_intensity": 100, "raman_active": false, "kinetic_energy": "O 66%, Ti 34%", "motion": "stretches Ti–O antisymmetrically"}, {"frequency_cm-1": 668, "symmetry": "Bg", "relative_intensity": null, "raman_active": true, "kinetic_energy": "O 73%, Ti 26%", "motion": "stretches Ti–O antisymmetrically"}, {"frequency_cm-1": 675, "symmetry": "Au (∥ b)", "relative_intensity": 96, "raman_active": false, "kinetic_energy": "O 64%, Ti 36%", "motion": "stretches Ti–O antisymmetrically"}, {"frequency_cm-1": 688, "symmetry": "Ag", "relative_intensity": null, "raman_active": true, "kinetic_energy": "O 68%, Ti 32%", "motion": "stretches Ti–O antisymmetrically"}, {"frequency_cm-1": 703, "symmetry": "Bg", "relative_intensity": null, "raman_active": true, "kinetic_energy": "O 73%, Ti 27%", "motion": "stretches Ti–O antisymmetrically"}, {"frequency_cm-1": 715, "symmetry": "Au (∥ b)", "relative_intensity": 17, "raman_active": false, "kinetic_energy": "O 77%, Ti 23%", "motion": "stretches Ti–O antisymmetrically"}, {"frequency_cm-1": 717, "symmetry": "Bu (⊥ b)", "relative_intensity": 3, "raman_active": false, "kinetic_energy": "O 79%, Ti 20%", "motion": "stretches Ti–O"}, {"frequency_cm-1": 748, "symmetry": "Bg", "relative_intensity": null, "raman_active": true, "kinetic_energy": "O 80%, Ti 19%", "motion": "stretches Ti–O"}, {"frequency_cm-1": 756, "symmetry": "Ag", "relative_intensity": null, "raman_active": true, "kinetic_energy": "O 73%, Ti 26%", "motion": "stretches Ti–O antisymmetrically"}, {"frequency_cm-1": 800, "symmetry": "Au (∥ b)", "relative_intensity": 13, "raman_active": false, "kinetic_energy": "O 93%", "motion": "stretches Ti–O"}, {"frequency_cm-1": 803, "symmetry": "Bg", "relative_intensity": null, "raman_active": true, "kinetic_energy": "O 90%", "motion": "stretches Ti–O"}, {"frequency_cm-1": 825, "symmetry": "Ag", "relative_intensity": null, "raman_active": true, "kinetic_energy": "O 92%", "motion": "stretches Ti–O"}, {"frequency_cm-1": 830, "symmetry": "Bu (⊥ b)", "relative_intensity": 6, "raman_active": false, "kinetic_energy": "O 89%", "motion": "stretches Ti–O"}]}, "ground_state": {"method": "r²SCAN", "program": "dft", "energy_above_hull_meV_per_atom": 48, "magnetic_order": "antiferromagnetic", "kind_of_order_is_decided_in_this_method": false}, "notes_on_the_results": {"notes": ["The second strongest line, at 675 cm⁻¹, is 96% as strong as the strongest, so a small error could make them change places.", "The Born charges, as means over directions and each element's atoms, are 4.03 for Gd, 3.86 for Ti and −2.38 for O. A line's dipole needn't follow from the mean Born charges, since their principal values run from 2.84 to 4.85 for Ti and from −4.37 to −1.13 for O.", "The remaining notes are on the crystal's structure and ground state.", "The crystal lies 48 meV per atom above another structure of this formula, one from the Materials Project in space group Pnma.", "The magnetic order is undecided, since the lowest states are too close to rank with confidence."]}, "run_times": {"this_property": ["r²SCAN finite-difference Γ-point phonons with their ground state (32 atoms, 24 k-points, spin-polarised): 68 min on 16 vCPUs (Intel Xeon).", "r²SCAN single point with Berry-phase polarisation, 49 runs (32 atoms, 48 k-points, spin-polarised): 53 s to 2.3 min each on 16 vCPUs (Intel Xeon), summing to 66 min.", "HSE06 single point (32 atoms, 6 k-points, spin-polarised): 1.9 min on 16 vCPUs (Intel Xeon).", "HSE06 DFPT permittivity and Born charges with their ground state (32 atoms, 6 k-points, further k-points of its own for the field's response, spin-polarised): 5.5 min on 32 vCPUs (AMD EPYC).", "Together these used 39 vCPU-hours."]}}